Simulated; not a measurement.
{"formula": "Zr2IrPd", "space_group": "Amm2", "property": "Mössbauer parameters", "of": {"nucleus": "193Ir"}, "method": {"name": "r²SCAN", "program": "dft", "known_error": "These runs use's own PAW data, which differ from the ground state's."}, "notes": ["Spin–orbit coupling is left out, which can move the gradients at and beside Ir. In our tests it moved some heavy elements' by next to nothing, and Bi's in Bi₂Se₃ by over half."], "structure": {"cell": {"a": 4.401, "b": 3.263, "c": 10.337}, "sites": [["Zr", "2a", 0, 0, 0], ["Zr", "2b", 0.5, 0, 0.283], ["Ir", "2a", 0, 0, 0.7344], ["Pd", "2b", 0.5, 0, 0.5518]], "relaxed_in": "r²SCAN", "starting_structure": "a calculated one from the Open Quantum Materials Database"}, "values": {"sites": {"Ir": {"isomer_shift_mm_per_s": 1.88, "quadrupole_splitting_mm_per_s": 3.07, "Vzz_1e21_V_per_m2": 19.0, "asymmetry": 0.55, "Vzz_axis": "along b"}}}, "ground_state": {"method": "r²SCAN", "program": "dft", "energy_above_hull_meV_per_atom": 18, "magnetic_order": "none"}, "notes_on_the_results": {"notes": ["The parameters are for atoms at rest. Velocities are for the γ ray of 73 keV. The splitting has the sign of eQVzz, for the ground level's tabulated quadrupole moment Q of +751 mb (Stone, IAEA, INDC(NDS)-0833, 2021).", "By Löwdin's projections in the DFT code, Ir's d orbitals hold 8.03 electrons, and dxy + dx²−y² − (dxz + dyz)/2 − dz² is +0.01, with z along the axis of Vzz. These counts move charge from anions to cations, so they compare only between sites with like neighbours, and to about 0.03 electron. A positive imbalance makes Vzz more positive, but uneven p orbitals, which aren't counted, often outweigh it.", "The isomer shift is against Ir metal, from the density at the nucleus by a straight line that is fitted to the measured shifts of 7 sites. So few sites make the known error itself unsure, and five of them are complex ions, which we calculated in salts of our own choice.", "The remaining notes are on the crystal's structure and ground state.", "The crystal lies 18 meV per atom above another structure of this formula, one built by analogy with a form of Zr₂IrZn, in space group P2_1/m."]}, "run_times": {"this_property": ["r²SCAN single point with electric field gradients (4 atoms, 13,824 k-points): 38 s on 16 vCPUs (Intel Xeon).", "r²SCAN single point with electric field gradients on a coarser k-mesh as a check (4 atoms, 5,346 k-points): 2.5 min on 4 vCPUs (Intel Xeon).", "r²SCAN single point (4 atoms, 3,000 k-points): 65 s on 4 vCPUs (Intel Xeon).", "Together these used 25 vCPU-minutes."]}}